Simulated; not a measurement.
{"formula": "In5Bi2", "space_group": "C2/m", "property": "electric field gradients and quadrupole couplings", "method": {"name": "r²SCAN+rVV10", "program": "dft", "known_error": "In our tests on 74 crystals, 83 quadrupole couplings of various elements lay typically 10% from the measured ones, and within 25% four times in five, though small ones can be far off."}, "notes": ["The gradients are for atoms at rest. Vzz is the tensor's principal value of largest size. A coupling is the size of eQVzz/h, for the isotope's tabulated quadrupole moment Q (Stone, IAEA, INDC(NDS)-0833, 2021, and for Bi arXiv:2503.19488). A site's number counts its element's sites in the structure's order. The gradients are calculated with harder PAW data than usual, which can change the gradients at elements other than Bi by about a tenth.", "Spin–orbit coupling is left out, which can move the gradients at and beside In and Bi. In our tests it moved some heavy elements' by next to nothing, and Bi's in Bi₂Se₃ by over half."], "caution": "Some of these results are doubtful; see the notes after them.", "values": {"sites": {"In1": {"Vzz_1e21_V_per_m2": 3.95, "asymmetry": 0.88, "isotope": "115In", "quadrupole_coupling_size_MHz": 73.7, "highest_NQR_line_MHz": 11.5}, "In2": {"Vzz_1e21_V_per_m2": -7.01, "asymmetry": 0.39, "isotope": "115In", "quadrupole_coupling_size_MHz": 131, "highest_NQR_line_MHz": 21.6}, "In3": {"Vzz_1e21_V_per_m2": 3.18, "asymmetry": 0.43, "isotope": "115In", "quadrupole_coupling_size_MHz": 59.3, "highest_NQR_line_MHz": 9.74}, "Bi": {"Vzz_1e21_V_per_m2": 7.03, "asymmetry": 0.18, "Vzz_axis": "at 60° to its shortest bond (to In)", "isotope": "209Bi", "quadrupole_coupling_size_MHz": 71.7, "highest_NQR_line_MHz": 11.9}}}, "structure": {"cell": {"a": 13.975, "b": 4.375, "c": 6.693, "beta": 93.48}, "sites": [["In", "2a", 0, 0, 0], ["In", "4i", 0.099, 0, 0.4261], ["In", "4i", 0.2899, 0, 0.7836], ["Bi", "4i", 0.3751, 0, 0.2263]], "relaxed_in": "r²SCAN+rVV10", "starting_structure": "a calculated one from the Alexandria database"}, "ground_state": {"method": "r²SCAN+rVV10", "program": "dft", "energy_above_hull_meV_per_atom": 41, "magnetic_order": "none"}, "notes_on_the_results": {"notes": ["At Bi, a coarser mesh of k-points changes the gradient by 7%.", "By Löwdin's projections, Bi's p orbital along the axis of Vzz holds 1.03 electrons, and the two across it 1.06 each on average. These counts move charge from anions to cations, so they compare only between sites with like neighbours, and to about 0.03 electron. In our tests an imbalance of under 0.2 electron followed the gradient poorly.", "At In1, In2 and In3, a coarser mesh of k-points may change the gradient by up to a quarter, or by 0.04 × 10²¹ V/m² where it is small.", "Where the asymmetry is near 1, Vzz's sign and axis say little.", "The remaining notes are on the crystal's structure and ground state.", "The crystal's relaxation moved far from the starting structure."]}, "run_times": {"this_property": ["r²SCAN+rVV10 single point with electric field gradients, 2 runs (7 atoms, 800 eV cutoff): 52 s (960 k-points) and 79 s (2,058 k-points) on 16 vCPUs (AMD EPYC).", "r²SCAN+rVV10 single point (7 atoms, 480 k-points): 12 s on 16 vCPUs (AMD EPYC).", "Together these used 38 vCPU-minutes."]}}